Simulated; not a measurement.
{"property": "adsorption energy", "adsorbate": "CH4", "adsorbate_name": "methane", "adsorbate_formula": "CH4", "surface": "bare IrO₂(110)", "series": ["Adsorption of the hydrides of C, N, O and F on bare IrO₂(110), changing the element", "Adsorption of CH4 on the bare (110) faces of rutile oxides, changing the metal"], "definition": "The energy of the slab with one adsorbate, less those of the relaxed clean slab and the free adsorbate, so that a negative one means binding. It has no zero-point, thermal or spin–orbit term.", "method": "Plane-wave PAW DFT, with a dipole correction and Gaussian smearing of 0.2 eV, extrapolated to none. r²SCAN+rVV10 relaxed the slabs at a cutoff of 570 eV with a shifted 2×2 mesh, and their energies are single points with a Γ-centred 3×3 mesh. rev-vdW-DF2, vdW-DF2 and RPBE each relaxed the lowest structure and its references again, with no search of its own (so a looser form may be lower in it) and with the slab scaled to its own lattice, at 510 eV (570 for vdW-DF2). The free adsorbate is in a box, at Γ with 0.01 eV of smearing. The DFT code's cutoffs are the middle of a smooth edge, and its single points have its search for lower electronic states. The slab's runs have no spin.", "slab": "The slab was cut from the bulk crystal, with 3 trilayers. The lowest is held at the bulk's places. Its cell has 72 O and 36 Ir, and one adsorbate on one side, which is 0.83 per nm².", "search": "The learned potential PET-MAD with D3 and another learned potential proposed poses from 208 starts and 48 further moves. DFT took a few steps in 5 trials, and went on to relax 5. The search was for the whole molecule, and didn't look for its reactions, whose products may lie much lower. Starts were put in contact, so a barrier may lie between the gas and a structure here.", "known_errors": "Against 5 measured energies of small molecules on RuO₂, IrO₂ and TiN, r²SCAN+rVV10 failed our check. It missed them by 0.47 eV on average (41% of their mean), mostly binding too strongly. The other methods' errors in the energies were 31% in rev-vdW-DF2, 17% in vdW-DF2 and 36% in RPBE. Against the RPA on its own structures, on Cu, Ru, Mo and TiN, r²SCAN+rVV10 bound molecules more strongly by 0.42 eV on average (44%, in 38 cases), and atoms and radicals by 0.45 eV (12%, in 17). rev-vdW-DF2 did so by 21% and 13%. In 70 random cases, two searches that were at least as thorough as this one differed by over 0.05 eV in five (by up to 1.2 eV, or about 50%), and in a sixth only one of them found a minimum with the molecule whole. So a lower structure is missed in a few per cent or more. In 25 cases, 1.3 to 2 times the area moved the energy by 0.02 eV on average (1%), and 0.19 at most. On ten metallic faces two more held layers moved CO's and O's energies by 0.06 eV on average (2%), and by 0.13 at most.", "notes": ["This thin slab shears by about 0.2 Å across its rows, which a thick one may not."], "adsorption_energy_eV": {"r²SCAN+rVV10": -0.83, "rev-vdW-DF2": -0.67, "vdW-DF2": -0.43, "RPBE": -0.11}, "agreement": "The 4 functionals agree on the sign. They span 0.72 eV, or 87% of r²SCAN+rVV10's value.", "in_r²SCAN+rVV10": {"geometry": {"about": "A bond here is a distance within 0.4 Å of the sum of two covalent radii, or 0.3 Å with H.", "binding": "1 of its H is bonded to 1 Ir of the surface; its C is bonded to 1 Ir of the surface.", "bonds_to_the_surface": {"adsorbate H (which had bonds to 1 C) to surface Ir (which had 5 O among its neighbours)": {"ang": [1.86], "bond_index_ICOBI": [0.12]}, "adsorbate C (which had bonds to 4 H) to surface Ir (which had 5 O among its neighbours)": {"ang": [2.47], "bond_index_ICOBI": [0.19]}}, "height_of_its_lowest_C_over_the_outermost_O_ang": 1.27, "its_most_changed_bonds_free_and_adsorbed_ang": {"C–H": [[1.088, 1.143], [1.088, 1.09], [1.087, 1.088], [1.087, 1.088]]}, "largest_move_in_the_slab_but_for_H_ang": {"O": 0.1}, "shortest_distance_to_its_periodic_images_ang": 9.94}, "parts_of_the_energy_eV": {"straining_the_slab": 0.08, "straining_the_adsorbate": 0.21, "joining_the_two_in_those_shapes": -1.12}, "rVV10's_term_within_the_whole_eV": -0.2, "bader_charges_e": {"net_on_the_adsorbate's_atoms": 0.15, "at_its_closest_bonds_before_and_after": {"adsorbate H (which had bonds to 1 C)": [0.0, 0.0], "adsorbate C (which had bonds to 4 H)": [0.02, -0.11], "surface Ir (which had 5 O among its neighbours)": [1.64, 1.64]}}, "dipole_of_the_free_adsorbate_debye": 0.0, "work_function_clean_and_covered_eV": [6.08, 5.65], "d_band_centre_of_the_clean_site_from_the_fermi_level_eV": {"Ir": -1.92}, "vibrations": {"about": "Harmonic and unscaled. The slab is fixed. Modes against the surface are rough, and those under 100 cm⁻¹ aren't listed.", "free_per_cm": [3151, 3149, 3149, 3031, 1561, 1561, 1326, 1325, 1325], "adsorbed_per_cm": [3163, 3119, 3033, 2520, 1604, 1507, 1414, 1301, 1139, 537, 370, 262, 177, 144], "change_of_zero_point_energy_on_adsorption_eV": 0.05}, "other_relaxed_structures": [{"binding": "1 of its H is bonded to 1 Ir of the surface; its C is bonded to 1 Ir of the surface.", "closest_bonds": ["adsorbate H (which had bonds to 1 C) to surface Ir (which had 5 O among its neighbours), 1.83 Å", "adsorbate C (which had bonds to 4 H) to surface Ir (which had 5 O among its neighbours), 2.48 Å"], "energy_from_the_same_zero_eV": -0.77}, {"binding": "No atom of it is within bonding distance of the surface, and it has no ordinary hydrogen bond.", "energy_from_the_same_zero_eV": -0.08}], "structure": {"about": "In Å, from the slab's nearest atom, with z along the outward normal.", "cell_ang": [[11.395, 0.0, 0.0], [-4.374, 10.522, 0.0], [0.0, 0.0, 26.0]], "adsorbate": ["C 0.08 0.11 2.46", "H -0.79 0.44 3.03", "H 0.66 0.98 2.16", "H -0.40 -0.60 1.72", "H 0.71 -0.57 3.03"], "nearest_atoms_of_the_slab": ["Ir 0.00 0.00 0.00", "O 1.76 2.65 1.20", "O -2.00 -0.12 -0.03", "O 0.66 -1.89 -0.03", "O -1.72 -2.58 1.20", "O 2.00 0.13 0.07", "O -0.65 1.90 0.07", "Ir 3.07 1.75 0.03", "Ir 0.44 3.51 0.03", "Ir -3.07 -1.75 0.03", "Ir -0.44 -3.50 0.03", "Ir -2.64 1.76 -0.07", "Ir 2.63 -1.76 -0.07", "O 0.10 0.16 -1.94", "O -1.75 -2.62 -1.20", "O 4.40 0.90 1.20", "O -0.86 4.41 1.20"]}}, "as_the_other_functionals_relaxed_it": {"rev-vdW-DF2": {"lattice_longer_by_percent": 0.6, "bond_from_its_H_to_Ir_ang": 1.88}, "vdW-DF2": {"lattice_longer_by_percent": 3.3, "binding": "1 of its H is bonded to 1 Ir of the surface.", "bond_from_its_H_to_Ir_ang": 2.0}, "RPBE": {"lattice_longer_by_percent": 1.7, "binding": "1 of its H is bonded to 1 Ir of the surface.", "bond_from_its_H_to_Ir_ang": 1.94}}, "orbital_levels_from_the_vacuum_eV": {"about": "An empty level within 1.2 eV of the vacuum is left out.", "r²SCAN+rVV10": {"free_adsorbate": {"highest_filled": -9.78}}}, "runs_below": "They are those on the slab with its adsorbate, and any that ran out of memory. The references' had like inputs, and are left out with their warnings. The first steps were stopped after six on purpose, which the DFT code can call a failure.", "run_times": ["relaxations with a learned potential, and not DFT (113 atoms): 19 s on one shared H100.", "search for poses with the learned potential PET-MAD-S 1.6.0 and D3 (113 atoms): 821 s on 16 vCPUs (Intel Xeon).", "r²SCAN+rVV10 first steps from several poses in the DFT code, 2 runs (113 atoms): 625 to 2,236 s each on 8 vCPUs (Intel Xeon).", "r²SCAN+rVV10 relaxation, 4 runs (113 atoms): 102 to 541 s each on 8 vCPUs (AMD EPYC, Intel Xeon).", "r²SCAN+rVV10 forces at displaced structures, for vibrations, in the DFT code (113 atoms): 6,572 s on 8 vCPUs (Intel Xeon).", "run in the DFT code that needed more memory, 2 runs: 406 to 512 s each on 8 vCPUs (AMD EPYC).", "r²SCAN+rVV10 single point (113 atoms): 716 s on 16 vCPUs (AMD EPYC).", "r²SCAN+rVV10 single point, 2 runs (113 atoms): 362 to 1,121 s each on 8 vCPUs (AMD EPYC, Intel Xeon).", "rev-vdW-DF2 relaxation (113 atoms): 289 s on 8 vCPUs (Intel Xeon).", "rev-vdW-DF2 single point (113 atoms): 176 s on 8 vCPUs (Intel Xeon).", "vdW-DF2 relaxation (113 atoms): 543 s on 8 vCPUs (Intel Xeon).", "vdW-DF2 single point (113 atoms): 459 s on 16 vCPUs (Intel Xeon).", "RPBE relaxation (113 atoms): 162 s on 8 vCPUs (Intel Xeon).", "RPBE single point (113 atoms): 155 s on 8 vCPUs (AMD EPYC)."]}